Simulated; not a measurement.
{"formula": "C12H5Cl5", "space_group": "P-1", "property": "spin–orbit splittings at the band edges", "method": {"name": "r²SCAN with spin–orbit coupling", "program": "dft", "known_error": "In our tests on 11 semiconductors with no atom heavier than tellurium, r²SCAN's split-off energies were typically 5% under the measured ones (in Carrier and Wei, arXiv:cond-mat/0403409), while its gaps are usually too narrow, and its spin splittings have had only one test against measurement (Sakano et al., arXiv:1205.3005)."}, "notes": ["The bands, and so the gap, were made self-consistent with spin–orbit coupling, with no atom moved.", "The crystal has an inversion, which with time reversal keeps every level twofold, so no band's spins are split.", "Coordinates of k are in the reciprocal axes of the conventional cell.", "The remaining notes are on the crystal's structure and ground state.", "In a crystal of molecules, the gap in r²SCAN+rVV10 was typically 35 to 45% narrower than by G₀W₀ in our tests."], "structure": {"cell": {"a": 6.651, "b": 7.866, "c": 11.992, "alpha": 89.87, "beta": 76.73, "gamma": 84.56}, "sites": [["C", "2i", 0.0493, 0.1875, 0.2838], ["C", "2i", 0.0487, 0.2269, 0.4855], ["C", "2i", 0.1399, 0.1183, 0.1666], ["C", "2i", 0.1432, 0.1586, 0.3762], ["C", "2i", 0.1441, 0.677, 0.4974], ["C", "2i", 0.1414, 0.7129, 0.6959], ["C", "2i", 0.1581, 0.2301, 0.075], ["C", "2i", 0.1921, 0.9431, 0.1459], ["C", "2i", 0.2289, 0.1648, 0.9641], ["C", "2i", 0.2386, 0.6472, 0.5882], ["C", "2i", 0.2591, 0.8832, 0.0336], ["C", "2i", 0.2797, -0.0085, 0.9411], ["H", "2i", 0.1178, 0.366, 0.0901], ["H", "2i", 0.1754, 0.8543, 0.2156], ["H", "2i", 0.2162, 0.6893, 0.7667], ["H", "2i", 0.3348, 0.9428, 0.8542], ["H", "2i", 0.388, 0.5732, 0.5745], ["Cl", "2i", 0.1708, 0.199, 0.5964], ["Cl", "2i", 0.2533, 0.3024, 0.8497], ["Cl", "2i", 0.2664, 0.5932, 0.3633], ["Cl", "2i", 0.3155, 0.6656, 0.0061], ["Cl", "2i", 0.3838, 0.0449, 0.357]], "relaxed_in": "r²SCAN+rVV10", "starting_structure": "a measured one from the Crystallography Open Database"}, "values": {"r²SCAN_gap_without_the_coupling_eV": 3.64, "r²SCAN_gap_with_the_coupling_eV": 3.64, "valence_top_at": "near k = (−0.06, 0.29, 0.27)", "conduction_bottom_at": "zone-boundary point k = (0.5, 0.5, 0.5)", "valence_spin_splitting_meV": 0, "valence_spin_splitting_coefficient_α_eV_Å": 0, "conduction_spin_splitting_meV": 0, "conduction_spin_splitting_coefficient_α_eV_Å": 0}, "ground_state": {"method": "r²SCAN+rVV10", "program": "dft", "energy_above_hull_meV_per_atom": 226, "magnetic_order": "none"}, "notes_on_the_results": {"notes": ["Without the coupling, neither edge is a threefold level that lies clear of the other bands, so no split-off energy is given.", "The remaining notes are on the crystal's structure and ground state.", "Its volume ends 5% smaller than in the measured structure from which it began. The calculation leaves out thermal and zero-point expansion."]}, "run_times": {"this_property": ["r²SCAN single point, 2 runs (44 atoms): 8 s (18 k-points) and 15 s (72 k-points) on 16 vCPUs (AMD EPYC).", "r²SCAN single point with band energies, 2 runs (44 atoms, 18 k-points): 14 s (bands at 52 k-points) and 42 s (bands at 104 k-points) on 16 vCPUs.", "r²SCAN+SOC single point with band energies (44 atoms, 18 k-points, with a search for the band edges over many further k-points): 17 s on 16 vCPUs (AMD EPYC).", "Together these used 26 vCPU-minutes."]}}